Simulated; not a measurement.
{"formula": "Tl3YSb2S6", "space_group": "C2/m", "property": "relaxed structure and formation energy", "method": {"name": "r²SCAN+rVV10", "program": "our DFT code"}, "notes": ["A learned potential took the relaxation's first steps, and DFT finished it. No distortion of lower symmetry was looked for, except any that an order of spins or orbitals brings, so the crystal may be unstable against one.", "The values with spin–orbit coupling rest on a further run, with no atom moved. All the others leave it out. In our tests on six compounds, our DFT code and VASP differed by 0.01 eV per atom on average in the coupling's effect on the formation energy.", "The hull is built from a list of measured and predicted phases of these elements, in the same method. Most of those were relaxed by a learned potential and then loosely by DFT, which in a few left the potential's cell as it was.", "In our tests the cohesive energies of 22 transition metals missed by 0.4 eV per atom on average, and a compound carries its elements' errors in proportion.", "Without spin–orbit coupling, which lowers free atoms of Tl, Pb, Bi and Po, the cohesive energy is too high.", "A label such as Tl1 counts that element's sites, in the structure's order.", "Our list of phases has no other structure of this formula, so none was compared.", "Without spin–orbit coupling, a narrow gap in r²SCAN+rVV10 of a compound of Sb, Te, Hg or Tl can be too wide as well as too narrow.", "With spin–orbit coupling a gap in r²SCAN+rVV10 is usually too narrow, so it needn't be nearer the real one than the gap without."], "values": {"formation_energy_eV_per_atom": -0.832, "energy_above_hull_meV_per_atom": 26, "cohesive_energy_eV_per_atom": 3.79, "band_gap_eV": 1.04, "gap_is_direct": false, "least_direct_gap_eV": 1.09, "density_g_per_cm3": 6.15, "volume_Å3_per_atom": 25.6, "magnetic_order": "none", "formation_energy_with_spin_orbit_eV_per_atom": -0.79, "band_gap_with_spin_orbit_eV": 0.89, "least_direct_gap_with_spin_orbit_eV": 0.95, "dimensions_of_bonding": 3, "is_polar": false, "nearest_neighbours_Å": {"Sb–S": 2.75, "Y–S": 2.75, "Tl–S": 3.18}, "neighbours": {"Tl1": "6 S (4 at 3.18 and 2 at 3.19 Å) [TlS₆ octahedron, angles 78 to 102°]", "Tl2": "6 S (4 at 3.18 and 2 at 3.20 Å) [TlS₆ octahedron, angles 78 to 102°]", "Y": "6 S at 2.75 Å [YS₆ octahedron, angles 87 to 93°]", "Sb": "6 S (2 at 2.75 and 4 at 2.76 Å) [SbS₆ octahedron, angles 86 to 93°]", "S1": "1 Y at 2.75 Å, 2 Sb at 2.75 Å and 3 Tl (2 at 3.18 and 1 at 3.19 Å)", "S2": "1 Y at 2.75 Å, 2 Sb at 2.76 Å and 3 Tl (2 at 3.18 and 1 at 3.20 Å)"}, "shortest_distances_of_other_pairs_Å": {"Tl–Tl": 3.98}, "lowest_mixture_of_other_formulas": [{"formula": "TlSbS2", "space_group": "P-1", "share_of_atoms": 0.667, "formation_energy_eV_per_atom": -0.419}, {"formula": "TlYS2", "space_group": "R-3m", "share_of_atoms": 0.333, "formation_energy_eV_per_atom": -1.736, "structure_is_from": "the Materials Project"}], "energy_above_that_mixture_meV_per_atom": 26}, "structure": {"cell": {"a": 6.939, "b": 12.02, "c": 7.719, "beta": 107.4}, "sites": [["Tl", "2a", 0, 0, 0], ["Tl", "4g", 0, 0.3343, 0], ["Y", "2d", 0, 0.5, 0.5], ["Sb", "4h", 0, 0.1665, 0.5], ["S", "4i", 0.2346, 0, 0.7018], ["S", "8j", 0.2337, 0.3339, 0.7035]], "relaxed_in": "r²SCAN+rVV10", "before_relaxation": {"source": "a calculated one from the Alexandria database", "space_group": "C2/m", "cell": {"a": 7.025, "b": 12.169, "c": 7.791, "beta": 107.49}, "sites": [["Tl", "2a", 0, 0, 0], ["Tl", "4g", 0, 0.3339, 0], ["Y", "2d", 0, 0.5, 0.5], ["Sb", "4h", 0, 0.1665, 0.5], ["S", "4i", 0.2345, 0, 0.6998], ["S", "8j", 0.2332, 0.3341, 0.7013]]}}, "notes_on_the_results": {"notes": ["Through its 6 S, each Tl shares edges with 6 Tl, 2 Y and 4 Sb, and corners with 2 Y and 4 Sb. Through its 6 S, Y shares edges with 6 Tl and 6 Sb, and corners with 6 Tl. Through its 6 S, Sb shares edges with 6 Tl, 3 Y and 3 Sb, and corners with 6 Tl.", "The formation energy is relative to hcp Tl, hcp Y (ferromagnetic in r²SCAN+rVV10, unlike the real metal; the moments lower that metal by about 40 meV per Y atom), rhombohedral Sb and orthorhombic S₈.", "No moments survive from a start with parallel spins.", "The band gap is indirect, from a point near k = (0, 0.67, 0) to the zone-boundary point k = (0, 1, 0). At their nearest, the two edges' k-points lie 0.17 Å⁻¹ apart. The least direct gap lies at the zone-boundary point k = (0, 1, 0). Here k is in the reciprocal axes of the conventional cell."], "on_the_method": {"known_error": "On compounds with a large volume per atom in our tests, it missed measured formation enthalpies by 0.06 eV per atom and volumes by 1.7% on average. Its competing phases and elements may have used any of our builds. Put on one zero, their energies agreed within 0.13 meV per atom in nine of ten, but about one magnetic run in fifty ended in another state."}}, "run_times": {"relaxation_and_ground_state": ["The learned potential PET-MAD, first guess at the structure, which DFT may not use (12 atoms): 13 s on 4 vCPUs (AMD EPYC).", "Our DFT code, r²SCAN+rVV10 single point, 2 runs (12 atoms): 11 s (3×3×3 k-mesh) and 26 s (30 k-points, spin-polarised) on 4 vCPUs (Intel Xeon).", "Our DFT code, r²SCAN+rVV10 relaxation, 2 runs (12 atoms): 7 s (135 k-points, 4 steps) and 15 s (30 k-points, 6 steps) on 16 vCPUs.", "Our DFT code, r²SCAN+rVV10 single point with band energies, 2 runs (12 atoms, 40 k-points): 7 s (bands at 50 k-points) and 22 s (bands at 78 k-points) on 16 vCPUs (Intel Xeon).", "Our DFT code, r²SCAN+rVV10 single point with band energies (12 atoms, 40 k-points, bands at 17 k-points): 16 s on 4 vCPUs (Intel Xeon).", "Our DFT code, r²SCAN+rVV10+SOC single point with band energies, 2 runs (12 atoms, 3×3×3 k-mesh): 15 s (bands at 10 k-points) and 16 s (with a search for the band edges over many further k-points) on 16 vCPUs (Intel Xeon).", "Together these used 26 vCPU-minutes."]}}